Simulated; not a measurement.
{"formula": "(I2)(AsF6)", "space_group": "C2/m", "property": "orbital make-up of the electronic states", "method": {"name": "r²SCAN+rVV10, with Löwdin's projections of the states", "program": "our DFT code", "known_error": "In our tests on 61 crystals, our DFT code and VASP agreed within 0.05 eV on a centre and 1 point on a share nine times in ten, but another choice of orbitals often changes a share by 10 to 60% of itself, and typically moves a centre by 0.1 eV, or by 0.3 for an early metal's d and 0.7 for a metal's p."}, "notes": ["Our DFT code projects the states on free atoms' orbitals, made orthogonal by Löwdin's method, and our own script averages over energy, so counts and shares are approximate.", "A shell's centre is the mean energy of the middle 80% of its filled states, over all its element's atoms, and its marks are the means around their 10% and 90% points. Its count includes its share of the bonds, so a formally empty shell has one too.", "What a shell has below the lowest energy that is counted, as in the 2s bands of N, O and F, is left out, so its count can be short.", "Energies are from the valence-band top, and states are counted down to −12 eV, or −17 for As 4s. A shell may have gaps between its marks, so its centre is a mean and needn't be a level. Weight in a distant band can pull a mark far out, and the centre too.", "The shares of the highest filled and the lowest empty state are means over any states that are degenerate with them. Those within 0.3 eV can differ, since a flatter band nearby can outweigh that state.", "The rest of the states lies in shells that aren't named, such as most elements' outer s, or in no orbital, as between the atoms.", "These states are calculated without spin–orbit coupling, which would split I 5p."], "caution": "The crystal's structure or ground state is in some doubt; see the notes after the results.", "structure": {"cell": {"a": 11.913, "b": 10.005, "c": 5.933, "beta": 105.22}, "sites": [["As", "4i", 0.1902, 0, 0.44], ["I", "8j", 0.0794, 0.3377, 0.8861], ["F", "4i", 0.0463, 0, 0.2855], ["F", "4i", 0.3389, 0, 0.5806], ["F", "8j", 0.1671, 0.1237, 0.6261], ["F", "8j", 0.2191, 0.1227, 0.2502]], "relaxed_in": "r²SCAN+rVV10", "starting_structure": "a calculated one from the Materials Project"}, "values": {"filled_shells": {"As 4s": {"electrons_per_atom": 0.6, "centre_eV": -10.84, "lower_mark_eV": -10.9, "upper_mark_eV": -10.8}, "As 4p": {"electrons_per_atom": 0.9, "centre_eV": -7.1, "lower_mark_eV": -7.3, "upper_mark_eV": -6.0}, "I 5p": {"electrons_per_atom": 4.4, "centre_eV": -2.5, "lower_mark_eV": -5.0, "upper_mark_eV": -0.5}, "F 2p": {"electrons_per_atom": 5.6, "centre_eV": -4.25, "lower_mark_eV": -7.2, "upper_mark_eV": -2.8}}, "shares_within_0.3_eV_of_the_valence_band_top_percent": {"I 5p": 97, "F 2p": 2}, "shares_within_0.3_eV_of_the_conduction_band_bottom_percent": {"I 5p": 96, "F 2p": 2, "the rest": 1}, "shares_of_the_highest_filled_state_percent": {"I 5p": 98, "F 2p": 2}, "shares_of_the_lowest_empty_state_percent": {"I 5p": 96, "F 2p": 2, "the rest": 1}}, "ground_state": {"method": "r²SCAN+rVV10", "program": "our DFT code", "energy_above_hull_meV_per_atom": 6, "magnetic_order": "none"}, "notes_on_the_results": {"notes": ["The remaining notes are on the crystal's structure and ground state.", "The crystal lies 6 meV per atom above another structure of this formula, one built by analogy with a form of SbI₂F₆, in space group P-1.", "In our tests on crystals of molecules, so narrow a gap in r²SCAN+rVV10 was typically 25 to 40% narrower than HSE06's, which may itself be too narrow."]}, "run_times": {"this_property": ["Our DFT code, r²SCAN+rVV10 single point with density of states (18 atoms, 80 k-points, 640-point k-mesh for the density of states): 43 s on 16 vCPUs (AMD EPYC)."]}}